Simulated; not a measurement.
{"formula": "LaIrGe", "space_group": "I4_1md", "property": "surface energy and work function", "of": {"face": "(0 0 1)", "terminations": ["La, with Ge at 1.12 Å beneath it as cut", "Ir, with Ge at 1.10 Å beneath it as cut"]}, "method": {"name": "r²SCAN on a slab", "program": "dft", "known_error": "In our r²SCAN tests, work functions were 0.2 eV too low on average and up to 0.7 (37 faces of 16 crystals), and five elements' mean surface energies within 21% of measurement; compounds' are untested."}, "notes": ["The surface stress is rough: in our test on one face of a metal, it went from 0.8 to 1.9 N/m with the mesh and the thickness.", "The cut breaks 20.9 La–Ir (3.37 Å), 10.5 La–Ge (3.28 Å) and 5.2 Ir–Ge (2.46 Å) bonds per nm², for the two new faces together.", "The slab's two sides differ, so its energy and stress are their means, and any pair of numbers is in the order of the terminations.", "The slab is bare and stoichiometric. A learned potential (PET-OMat) chose its cut and starting positions, from which r²SCAN relaxed it, with its middle held. A reconstruction may have been missed, and no other thickness was tried.", "The values leave out spin–orbit coupling.", "The remaining notes are on the crystal's structure and ground state.", "A real form can lie above another if it is made at high pressure or temperature. DFT can also misrank two forms, as r²SCAN puts rutile above anatase, and hcp Co above bcc."], "values": {"mean_surface_energy_J_per_m2": 1.53, "work_function_eV": [2.24, 4.71], "mean_tensile_surface_stress_averaged_over_directions_N_per_m": -0.5, "outer_atoms_move_out_from_slab_middle_A": [{"La": -0.29}, {"Ir": -0.24}]}, "structure": {"cell": {"a": 4.373, "c": 14.241}, "sites": [["La", "4a", 0, 0, 0], ["Ir", "4a", 0, 0, 0.406], ["Ge", "4a", 0, 0, 0.5784]], "relaxed_in": "r²SCAN", "starting_structure": "a calculated one from the Materials Project", "slab": {"atoms": 12, "thickness_A": 14.2, "surface_cell": {"a": 4.37, "b": 4.37, "gamma": 90.0}}}, "ground_state": {"method": "r²SCAN", "program": "dft", "energy_above_hull_meV_per_atom": 6, "magnetic_order": "none"}, "notes_on_the_results": {"notes": ["Another cut of this face gives 1.49 J/m², as the mean of its two sides.", "The remaining notes are on the crystal's structure and ground state.", "The crystal lies 6 meV per atom above another structure of this formula, one built by analogy with a form of LaIrSi, in space group P2_13."]}, "run_times": {"this_property": ["The learned potential PET-OMat, first guess at the structure, which DFT may not use (6 atoms): 11 s on 4 vCPUs (AMD EPYC).", "The learned potential PET-OMat, screening and relaxations of candidate slabs, 3 runs (at most 112 atoms): from 27 s (1 face) to 1.8 min (12 faces) on 16 vCPUs (Intel Xeon), summing to 2.8 min.", "r²SCAN relaxation in a fixed cell, 5 runs (cell with vacuum): from 23 s (12 atoms, 81 k-points, 5 steps) to 4.1 min (48 atoms, 27 k-points, 7 steps) on 16 vCPUs (AMD EPYC), summing to 9.2 min.", "r²SCAN single point, 7 runs: from 22 s (12 atoms, 169 k-points, cell with vacuum) to 3.0 min (48 atoms, 52 k-points, cell with vacuum) on 16 vCPUs (AMD EPYC), summing to 9.1 min.", "r²SCAN single point, 3 runs (6 atoms): from 97 s (1,690 k-points) to 2.6 min (1,456 k-points) on 4 vCPUs (AMD EPYC), summing to 6.8 min.", "Together these used 6.1 vCPU-hours.", "These runs were for 5 cuts of its faces together."]}}